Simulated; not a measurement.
{"formula": "Ti4FeIr", "space_group": "P4/mmm", "property": "magnetic ground state among collinear orders", "method": {"name": "r²SCAN", "program": "dft", "known_error": "On metals of V to Ni other than oxides and halides in our tests, it told rightly whether a magnet has a net moment or is an antiferromagnet in 82 of 96, made strong magnets' net moments 14% too large on average, and gave moments to 13 of 22 that have no magnetic order. Its competing phases and elements may have used any of our builds. Put on one zero, their energies agreed within 0.13 meV per atom in nine of ten, but about one magnetic run in fifty ended in another state."}, "notes": ["The moments are spins alone, and a site's is that within a sphere whose radius is about 0.4 of its atom's shortest bond.", "A label such as Ti1 counts that element's sites, in the structure's order.", "The values with spin–orbit coupling rest on a further run, with no atom moved and the spins started along c. All the others leave it out.", "Moments that are too large can reverse the polarisation's sign, as they do in iron.", "r²SCAN puts the magnetic metals Cr, Fe and Co too low in energy beside many of their compounds, so one that has been made can seem unstable, most of all where that element is among its competing phases.", "In our tests r²SCAN made most magnetic metals' net moments too large, a few by over half. A weak moment can be several times too large, and even a large one may not be real."], "caution": "Some of these results are doubtful; see the notes after them.", "structure": {"cell": {"a": 3.026, "c": 9.652}, "sites": [["Ti", "2g", 0, 0, 0.3347], ["Ti", "2h", 0.5, 0.5, 0.1493], ["Fe", "1a", 0, 0, 0], ["Ir", "1d", 0.5, 0.5, 0.5]], "relaxed_in": "r²SCAN", "starting_structure": "a calculated one from the Alexandria database"}, "values": {"magnetic_order": "ferromagnetic", "kind_of_order_is_decided_in_this_method": false, "net_moment_μB_per_formula_unit": 0.24, "magnetisation_T": 0.032, "site_moments_μB": {"Ti1": 0.03, "Ti2": -0.21, "Fe": 0.81}, "spin_polarisation_at_fermi_level_percent": -13, "with_spin_orbit": {"sizes_of_spin_moments_μB": {"Ti": {"from": 0.04, "to": 0.22}, "Fe": 0.87}, "net_spin_moment_μB_per_formula_unit": 0.27}, "without_it_on_the_same_k_points": {"sizes_of_spin_moments_μB": {"Ti": {"from": 0.04, "to": 0.23}, "Fe": 0.89}, "net_spin_moment_μB_per_formula_unit": 0.28}, "list_of_orders": [{"order": "parallel spins", "energy_meV_per_magnetic_atom": -3.4}, {"order": "spins opposed in none of the Fe–Fe pairs at 3.02 Å and all at 9.65 Å", "energy_meV_per_magnetic_atom": -1.1}, {"order": "spins opposed in half of the Fe–Fe pairs at 3.02 Å and none at 9.65 Å (0.3 μB on Fe)", "energy_meV_per_magnetic_atom": -0.3}, {"order": "no moments", "energy_meV_per_magnetic_atom": 0}]}, "ground_state": {"method": "r²SCAN", "program": "dft", "energy_above_hull_meV_per_atom": 63}, "notes_on_the_results": {"notes": ["By their coarse meshes of k-points, the list's energies can be several meV off.", "The polarisation is averaged over about 0.1 eV, and is negative since it favours the minority spin.", "The magnetic order is undecided, since the lowest states are too close to rank with confidence. The values are for one of them. DFT often gives a metal weak moments that the real one lacks, so this one's may not be real.", "This is the lowest state found from 12 collinear starts. The list's distances and energies, per Fe, are from rougher runs with fewer k-points, on the structure relaxed from parallel spins. With the two compared states relaxed and with the full k-points, the best other state lies 0.9 meV per Fe higher."]}}